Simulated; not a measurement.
{"formula": "RbPaS3", "space_group": "Pm-3m", "property": "point defect", "of": {"defect": "F on S's site"}, "method": {"name": "HSE06 supercell at one k-point, with the atoms held where r²SCAN+rVV10 left them after a search in PBEsol, and corrected for its size", "program": "VASP 6.6.1, with our DFT code for the band gap and the permittivities, and pydefect 0.10.1 for the correction"}, "notes": ["Charges from +1 to −1 were calculated, in a supercell of 50 atoms whose images lie 11.7 Å apart. There, at one mean-value k-point, away from Γ, VASP relaxed nine defect structures with PBEsol, and then, with r²SCAN+rVV10, the best at each charge that the defect held. A relaxation stops, often at its first step in the second functional, once it is predicted to gain under 4 meV more in the first or 8 meV in the second, and that gain is counted. One that runs out of steps may have up to 50 meV left. The size correction (after Kumagai and Oba) uses a static permittivity of 26.", "Only the nearest neighbours are listed, so longer bonds may be left out.", "The remaining notes are on the crystal's structure and ground state.", "Few compounds of Pa have been made, so a missing competing phase is likelier than usual.", "The gap in r²SCAN+rVV10 is typically 20 to 30% too narrow, by our tests.", "With spin–orbit coupling a gap in r²SCAN+rVV10 is usually too narrow, so it needn't be nearer the real one than the gap without."], "values": {"host_band_gap_eV": 2.12, "stable_charges": [1, 0], "transition_levels": [{"charges": "+1/0", "above_valence_band_eV": 1.39, "below_conduction_band_eV": 0.74}]}, "structure": {"cell": {"a": 5.238}, "sites": [["Rb", "1a", 0, 0, 0], ["Pa", "1b", 0.5, 0.5, 0.5], ["S", "3c", 0, 0.5, 0.5]], "relaxed_in": "r²SCAN+rVV10", "starting_structure": "a calculated one from the Open Quantum Materials Database"}, "ground_state": {"method": "r²SCAN+rVV10", "program": "our DFT code", "energy_above_hull_meV_per_atom": 0, "magnetic_order": "none"}, "notes_on_the_results": {"notes": ["VASP then ran HSE06 on three of the defect's structures and on the perfect cell, with the atoms held. Those are the states that were stable in r²SCAN or might become so, and the hybrid hasn't tested any other charge. The valence-band top is the perfect cell's highest level, moved by r²SCAN's step from its k-point to the true top, and the gap of 2.1 eV is HSE06's by our DFT code. These values leave out spin–orbit coupling, which narrows the ground state's gap by 0.28 eV.", "As the Fermi level rises through the gap, the defect's charge goes from +1 to 0. (+1/0) lies 1.39 eV above the valence-band top and 0.74 eV below the conduction-band bottom. No negative state was found to be stable in the gap.", "Counting from the valence-band top, the study from r²SCAN+rVV10's energies, in the same gap, has (+1/0) at 1.51 eV.", "At a charge of +1, it has 2 Pa at 2.37 to 2.50 Å, where S had 2 Pa at 2.62 Å. At a charge of 0, with one unpaired electron and 92% of the atoms' spin on one Pa, it has 2 Pa at 2.36 to 2.45 Å, where S had 2 Pa at 2.62 Å.", "Much of the conduction-band bottom lies on Pa, whose 5f levels r²SCAN+rVV10 misplaces, so the defect's levels are less sure than usual. At a charge of −1 the extra electrons spread widely from each of the search's usual starting structures that settled in PBEsol, whose conduction band lies too low. A DX centre isn't ruled out."], "on_the_method": {"known_error": "Twenty donors' levels were 0.13 eV from measured ones on average, but the eight deeper than 0.1 eV were 0.3 off and the worst 1.2."}}, "run_times": {"this_property": ["Our DFT code, r²SCAN single point, 2 runs (5 atoms): 4 s (54 k-points) and 6 s (256 k-points) on 4 vCPUs (AMD EPYC).", "Our DFT code, r²SCAN single point with band energies, 3 runs (5 atoms): from 4 s (54 k-points, bands at 9 k-points) to 6 s (128 k-points, bands at 4 k-points) on 4 vCPUs, summing to 16 s.", "Our DFT code, HSE06 single point (5 atoms, 54 k-points): 8 s on 16 vCPUs (Intel Xeon).", "Our DFT code, r²SCAN DFPT Γ-point phonons, permittivity and Born charges with their ground state (5 atoms, 5×5×5 k-mesh, 6×6×6 k-mesh for the field's response in a reduced basis, 10×10×10 k-mesh for the sum of the electric susceptibility): 2.3 min on 4 vCPUs (Intel Xeon).", "pydefect, finite-size charge corrections, 14 runs: 2 to 3 s each on 4 vCPUs (AMD EPYC), summing to 33 s.", "Its runs, timed or not, include those on the perfect crystal, and the semilocal search for the defect's structures."]}}